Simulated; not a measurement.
{"material": "Ti₅Ge₃ on AlN(000-1)", "family": "contacts to nitride semiconductors", "design": {"semiconductor": "AlN", "face": "(000-1)", "contact": "Ti5Ge3"}, "name": "Ti₅Ge₃ on AlN(000-1)", "semiconductor": "AlN", "semiconductor_face": "(000-1)", "contact": "Ti5Ge3", "contact_structure": "Mn₅Si₃ type", "contact_space_group": "P6_3/mcm", "spin": "none, so any magnetic order is left out", "terminating_element": null, "segregated_element": null, "method": "Periodic cells of alternating semiconductor and contact, each with two interfaces and its own orientation of the contact, which takes the strain. The learned potential PET-MAD chose each cell's endings and arrangement. Our DFT code then relaxed all but the semiconductor's middle in r²SCAN (PAW, 480 eV). A barrier joins r²SCAN's Fermi level to the bulk's HSE06 band edges through the electrostatic potential in that middle, with spin–orbit coupling in the valence edge. It is the named face's, and the interface energy is the mean of that face's and the opposite one's. The interface energy is against the bulk semiconductor and the strained contact, whose strain energy is the learned potential's, at the chemical potentials given, and against the pure element for any added atoms. A relaxation has settled once its forces are under 0.12 eV/Å and the next step promises under 0.03 eV, or once they are under 0.35 eV/Å and two steps have gained under 0.03 eV.", "check_against_measurements": {"summary": "This method failed its comparison with measurements on such contacts. Against published electron barriers of 13 contacts on GaN and AlN, it was 1.16 eV off (root mean square), though studies of n-type and p-type layers differ by more than that among themselves. Within one study, the difference between two contacts was 1.00 eV off, which is worse than the 0.42 eV of predicting none. AlGaN₂, BN, most compounds and interface energies are unchecked. That comparison came before the search was made to favour stoichiometric faces, and a rerun of most of its cases was still worse than predicting none. The calculated gaps of GaN and AlN are 3.15 and 5.61 eV, against a measured 3.43 (Liu et al., MRS Proceedings) and 6.02 (Physical Review B 82, 075208, 2010). So these values are this method's, and aren't known to be a real contact's.", "properties": {}}, "notes": ["with one cell, the barrier is that of the arrangement found, and another search could give a different one", "on this polar face the barrier is rough, as the potential's slope in the semiconductor's middle is followed in a straight line to the face", "every interface is clean and at 0 K; the search lets the outer 3 to 4 Å of each crystal mix, which for a reactive metal can take up most or all of the contact, as that may be only 11 Å thick", "the search is short and can miss the lowest arrangement, and the barriers have no image lowering or band bending", "the k-mesh is shifted to leave out the zone's centre, so states at a band's very edge aren't sampled; a negative barrier means that the Fermi level lies in the band, and its size is rough", "VASP supplied the band edges' small steps from the k-mesh to the true extrema, and the spin–orbit shift", "the search could add or remove outer atoms, so the element that meets the contact needn't be the one that usually ends this face"], "caution": "Some of these results are doubtful; see the notes after them.", "electron_barrier_eV": 2.67, "hole_barrier_eV": 2.93, "hse06_band_gap_eV": 5.61, "interface_energy_J_per_m2": 1.09, "values_are": "means over the cells", "cells_without_a_result": 0, "barrier_standard_error_eV": 0.27, "barrier_standard_error_is": "from the 0.27 eV by which such a contact's cells usually scatter", "chemical_potentials_against_the_elements_eV": {"Al": -1.63, "N": -1.63, "Ti": -0.61, "Ge": -1.01}, "cells": [{"contact_face": "(11-20)", "contact_strains_percent": [3.5, -5.0], "area_angstrom2": 66.8, "formula": "Al64Ge18N73Ti36", "electron_barrier_eV": 2.67, "hole_barrier_eV": 2.93, "interface_energy_J_per_m2": 1.09, "rough_electron_barrier_at_the_opposite_face_eV": 2.22, "k_mesh": [6, 2, 1], "largest_force_eV_per_angstrom": 0.033, "relaxation_settled": true, "thickest_mixed_layer_angstrom": 1.2, "contact_atoms": 54, "contact_atoms_over_3.6_angstrom_from_the_semiconductors": 30, "structure_from_the_learned_potential": {"lattice_angstrom": [[4.659, 2.69, 0.0], [-6.212, 10.759, 0.0], [-3.486, 3.321, 34.474]], "species": ["Ge", "Ge", "Ti", "Ti", "Ge", "Ge", "Ge", "N", "Ti", "Ti", "Ti", "Ti", "Ti", "Ti", "Ti", "Ti", "N", "N", "N", "N", "N", "N", "N", "N", "Al", "Al", "Al", "Al", "Al", "Al", "Al", "Al", "N", "N", "N", "N", "N", "N", "N", "N", "Al", "Al", "Al", "Al", "Al", "Al", "Al", "Al", "N", "N", "N", "N", "N", "N", "N", "N", "Al", "Al", "Al", "Al", "Al", "Al", "Al", "Al", "N", "N", "N", "N", "N", "N", "N", "N", "Al", "Al", "Al", "Al", "Al", "Al", "Al", "Al", "N", "N", "N", "N", "N", "N", "N", "N", "Al", "Al", "Al", "Al", "Al", "Al", "Al", "Al", "N", "N", "N", "N", "N", "N", "N", "N", "Al", "Al", "Al", "Al", "Al", "Al", "Al", "Al", "N", "N", "N", "N", "N", "N", "N", "N", "Al", "Al", "Al", "Al", "Al", "Al", "Al", "Al", "N", "N", "N", "N", "N", "N", "N", "N", "Al", "Al", "Al", "Al", "Al", "Al", "Al", "Al", "N", "N", "N", "N", "N", "N", "N", "N", "Ti", "Ti", "Ti", "Ti", "Ti", "Ti", "Ge", "Ge", "Ge", "Ti", "Ti", "Ge", "Ge", "Ge", "Ti", "Ti", "Ti", "Ti", "Ti", "Ti", "Ge", "Ti", "Ti", "Ge", "Ge", "Ti", "Ti", "Ge", "Ge", "Ge", "Ti", "Ti", "Ti", "Ti", "Ti", "Ti", "Ge", "Ti", "Ti"], "cartesian_positions_angstrom": [[1.243, 5.452, -13.25], [-2.442, 11.838, -13.241], [-3.044, 7.228, -13.26], [2.448, 3.234, -13.033], [-1.759, 4.884, -12.672], [-4.43, 9.505, -12.661], [0.247, 1.96, -12.278], [-3.055, 7.204, -11.435], [-1.59, 13.426, -10.684], [0.026, 5.317, -10.59], [3.066, 5.355, -10.66], [-3.141, 10.805, -10.579], [-4.534, 8.076, -10.407], [-3.036, 5.484, -10.412], [-1.63, 8.022, -10.371], [1.558, 2.694, -10.217], [1.512, 6.258, -9.73], [-1.586, 11.634, -9.732], [-4.655, 11.567, -9.667], [-0.072, 3.632, -9.658], [-0.05, 8.937, -9.63], [-1.451, 6.248, -9.587], [-3.076, 9.063, -9.584], [3.189, 3.631, -9.633], [-1.568, 11.661, -7.791], [1.548, 6.261, -7.789], [-4.66, 11.624, -7.746], [-0.027, 3.601, -7.742], [-0.007, 8.962, -7.722], [3.136, 3.603, -7.742], [-1.53, 6.267, -7.682], [-3.101, 8.989, -7.679], [1.551, 2.687, -7.238], [-0.01, 10.765, -7.194], [1.554, 8.057, -7.194], [-1.549, 13.436, -7.177], [3.096, 5.388, -7.177], [-1.556, 8.066, -7.155], [-3.098, 10.776, -7.158], [0.019, 5.376, -7.156], [-4.666, 8.073, -5.26], [-3.102, 10.771, -5.25], [1.553, 8.061, -5.26], [-1.553, 8.068, -5.24], [3.103, 5.381, -5.262], [0.012, 5.376, -5.249], [0.001, -0.004, -5.262], [1.553, 2.688, -5.278], [-1.55, 11.657, -4.685], [1.55, 0.901, -4.698], [0.003, 8.967, -4.697], [-3.11, 8.968, -4.697], [1.556, 6.277, -4.684], [-1.552, 6.271, -4.696], [3.102, 3.583, -4.704], [0.003, 3.58, -4.698], [-1.553, 11.656, -2.781], [1.553, 0.897, -2.781], [0.0, 8.966, -2.781], [-3.106, 8.966, -2.781], [1.553, 6.276, -2.781], [-1.553, 6.276, -2.781], [3.106, 3.586, -2.781], [0.0, 3.586, -2.781], [-4.659, 8.069, -2.193], [-3.106, 10.759, -2.193], [1.553, 8.069, -2.193], [-1.553, 8.069, -2.193], [3.106, 5.38, -2.193], [0.0, 5.38, -2.193], [0.0, 0.0, -2.193], [1.553, 2.69, -2.193], [-4.659, 8.069, -0.294], [-3.106, 10.759, -0.294], [1.553, 8.069, -0.294], [-1.553, 8.069, -0.294], [3.106, 5.38, -0.294], [0.0, 5.38, -0.294], [0.0, 0.0, -0.294], [1.553, 2.69, -0.294], [-1.553, 11.656, 0.294], [1.553, 0.897, 0.294], [0.0, 8.966, 0.294], [-3.106, 8.966, 0.294], [1.553, 6.276, 0.294], [-1.553, 6.276, 0.294], [3.106, 3.586, 0.294], [0.0, 3.586, 0.294], [-1.553, 11.656, 2.193], [1.553, 0.897, 2.193], [0.0, 8.966, 2.193], [-3.106, 8.966, 2.193], [1.553, 6.276, 2.193], [-1.553, 6.276, 2.193], [3.106, 3.586, 2.193], [0.0, 3.586, 2.193], [-4.659, 8.069, 2.781], [-3.106, 10.759, 2.781], [1.553, 8.069, 2.781], [-1.553, 8.069, 2.781], [3.106, 5.38, 2.781], [0.0, 5.38, 2.781], [0.0, 0.0, 2.781], [1.553, 2.69, 2.781], [-4.648, 8.056, 4.673], [-3.1, 10.748, 4.662], [1.559, 8.072, 4.694], [-1.546, 8.057, 4.685], [3.1, 5.395, 4.673], [-0.007, 5.39, 4.685], [-0.003, -0.003, 4.651], [1.546, 2.699, 4.662], [-1.543, 11.649, 5.246], [1.551, 0.894, 5.231], [0.0, 8.954, 5.309], [-3.097, 8.955, 5.287], [1.543, 6.281, 5.309], [-1.554, 6.275, 5.347], [3.106, 3.597, 5.246], [-0.005, 3.599, 5.286], [1.544, 0.891, 7.086], [3.107, 3.605, 7.109], [-1.535, 11.647, 7.109], [-3.08, 8.944, 7.172], [-0.008, 3.62, 7.173], [-0.006, 8.936, 7.207], [1.524, 6.285, 7.207], [-1.55, 6.277, 7.279], [1.567, 2.681, 7.685], [-3.106, 10.776, 7.687], [-1.564, 13.441, 7.697], [-4.65, 8.057, 7.765], [-1.561, 2.701, 7.765], [1.537, 8.06, 7.878], [-1.554, 8.082, 7.895], [0.011, 5.371, 7.896], [1.582, 2.631, 9.509], [-3.141, 10.819, 9.511], [-1.593, 13.422, 9.552], [-4.611, 8.047, 9.618], [-1.551, 2.735, 9.62], [-3.072, 5.397, 9.784], [-1.568, 8.063, 9.855], [-0.014, 5.366, 9.857], [3.12, 3.603, 10.2], [1.464, 0.847, 10.194], [-1.522, 11.655, 10.204], [0.088, 3.463, 10.265], [-3.162, 9.108, 10.269], [-1.558, 6.273, 10.381], [1.606, 6.26, 10.446], [0.014, 9.019, 10.448], [-4.466, 9.837, 11.814], [0.094, 1.968, 11.815], [-1.88, 10.808, 11.992], [2.25, 3.693, 12.003], [1.967, 6.433, 12.462], [0.359, 9.22, 12.466], [-3.902, 12.069, 12.954], [0.074, 4.333, 13.285], [-2.418, 8.618, 13.287], [-1.101, 6.516, 13.722], [-1.712, 13.34, 13.868], [-0.491, 11.183, 14.135], [3.253, 4.721, 14.141], [1.198, 7.844, 14.562], [1.276, 2.51, 14.891], [-3.39, 10.573, 14.889], [-1.242, 4.136, 15.64], [-0.967, 9.01, 15.571], [1.13, 5.39, 15.577], [-3.238, 7.584, 15.639], [-1.03, 6.558, 16.555], [-1.106, 11.929, 16.55], [3.591, 3.81, 16.552], [0.765, 3.314, 17.249], [-2.944, 9.732, 17.246], [1.264, 7.88, 17.402], [-4.192, 11.904, 17.701], [2.482, 5.734, 17.92], [0.008, 10.005, 17.916], [-1.83, 13.267, 18.583], [-0.34, 5.248, 18.731], [-1.829, 7.803, 18.727], [-4.285, 9.398, 19.57], [2.157, 3.613, 19.524], [-1.988, 10.787, 19.522], [-0.194, 2.318, 19.576], [-4.214, 11.889, 20.503], [1.962, 6.597, 20.225], [0.501, 9.109, 20.212]]}, "structure_relaxed_in_r2scan": {"lattice_angstrom": [[4.659, 2.69, 0.0], [-6.212, 10.759, 0.0], [-3.455, 3.356, 34.405]], "species": ["Ge", "Ge", "Ti", "Ti", "Ge", "Ge", "Ge", "N", "Ti", "Ti", "Ti", "Ti", "Ti", "Ti", "Ti", "Ti", "N", "N", "N", "N", "N", "N", "N", "N", "Al", "Al", "Al", "Al", "Al", "Al", "Al", "Al", "N", "N", "N", "N", "N", "N", "N", "N", "Al", "Al", "Al", "Al", "Al", "Al", "Al", "Al", "N", "N", "N", "N", "N", "N", "N", "N", "Al", "Al", "Al", "Al", "Al", "Al", "Al", "Al", "N", "N", "N", "N", "N", "N", "N", "N", "Al", "Al", "Al", "Al", "Al", "Al", "Al", "Al", "N", "N", "N", "N", "N", "N", "N", "N", "Al", "Al", "Al", "Al", "Al", "Al", "Al", "Al", "N", "N", "N", "N", "N", "N", "N", "N", "Al", "Al", "Al", "Al", "Al", "Al", "Al", "Al", "N", "N", "N", "N", "N", "N", "N", "N", "Al", "Al", "Al", "Al", "Al", "Al", "Al", "Al", "N", "N", "N", "N", "N", "N", "N", "N", "Al", "Al", "Al", "Al", "Al", "Al", "Al", "Al", "N", "N", "N", "N", "N", "N", "N", "N", "Ti", "Ti", "Ti", "Ti", "Ti", "Ti", "Ge", "Ge", "Ge", "Ti", "Ti", "Ge", "Ge", "Ge", "Ti", "Ti", "Ti", "Ti", "Ti", "Ti", "Ge", "Ti", "Ti", "Ge", "Ge", "Ti", "Ti", "Ge", "Ge", "Ge", "Ti", "Ti", "Ti", "Ti", "Ti", "Ti", "Ge", "Ti", "Ti"], "cartesian_positions_angstrom": [[1.248, 5.403, -13.263], [-2.469, 11.846, -13.258], [-3.009, 7.24, -13.217], [2.519, 3.26, -12.936], [-1.762, 4.885, -12.652], [-4.423, 9.491, -12.649], [0.3, 1.979, -12.225], [-3.075, 7.19, -11.379], [-1.622, 13.438, -10.646], [0.097, 5.25, -10.68], [3.063, 5.321, -10.633], [-3.168, 10.904, -10.676], [-4.503, 8.104, -10.425], [-2.996, 5.497, -10.424], [-1.619, 8.031, -10.428], [1.567, 2.699, -10.131], [1.502, 6.26, -9.744], [-1.592, 11.622, -9.744], [-4.659, 11.554, -9.642], [-0.09, 3.636, -9.639], [-0.043, 8.941, -9.64], [-1.429, 6.258, -9.612], [-3.059, 9.082, -9.612], [3.203, 3.64, -9.579], [-1.569, 11.654, -7.822], [1.542, 6.263, -7.822], [-4.658, 11.608, -7.751], [-0.04, 3.611, -7.749], [-0.008, 8.961, -7.757], [3.144, 3.608, -7.716], [-1.525, 6.273, -7.724], [-3.095, 8.992, -7.724], [1.544, 2.684, -7.232], [-0.005, 10.768, -7.199], [1.558, 8.061, -7.198], [-1.546, 13.425, -7.152], [3.088, 5.397, -7.152], [-1.556, 8.068, -7.154], [-3.093, 10.77, -7.146], [0.016, 5.385, -7.145], [-4.664, 8.072, -5.282], [-3.099, 10.765, -5.259], [1.553, 8.064, -5.281], [-1.554, 8.069, -5.258], [3.097, 5.388, -5.262], [0.009, 5.382, -5.258], [0.003, -0.011, -5.262], [1.548, 2.687, -5.29], [-1.548, 11.652, -4.67], [1.552, 0.901, -4.685], [0.003, 8.968, -4.69], [-3.11, 8.966, -4.684], [1.552, 6.282, -4.67], [-1.555, 6.273, -4.683], [3.101, 3.584, -4.694], [0.003, 3.584, -4.685], [-1.553, 11.656, -2.781], [1.553, 0.897, -2.781], [0.0, 8.966, -2.781], [-3.106, 8.966, -2.781], [1.553, 6.276, -2.781], [-1.553, 6.276, -2.781], [3.106, 3.586, -2.781], [0.0, 3.586, -2.781], [-4.659, 8.069, -2.193], [-3.106, 10.759, -2.193], [1.553, 8.069, -2.193], [-1.553, 8.069, -2.193], [3.106, 5.38, -2.193], [0.0, 5.38, -2.193], [0.0, 0.0, -2.193], [1.553, 2.69, -2.193], [-4.659, 8.069, -0.294], [-3.106, 10.759, -0.294], [1.553, 8.069, -0.294], [-1.553, 8.069, -0.294], [3.106, 5.38, -0.294], [0.0, 5.38, -0.294], [0.0, 0.0, -0.294], [1.553, 2.69, -0.294], [-1.553, 11.656, 0.294], [1.553, 0.897, 0.294], [0.0, 8.966, 0.294], [-3.106, 8.966, 0.294], [1.553, 6.276, 0.294], [-1.553, 6.276, 0.294], [3.106, 3.586, 0.294], [0.0, 3.586, 0.294], [-1.553, 11.656, 2.193], [1.553, 0.897, 2.193], [0.0, 8.966, 2.193], [-3.106, 8.966, 2.193], [1.553, 6.276, 2.193], [-1.553, 6.276, 2.193], [3.106, 3.586, 2.193], [0.0, 3.586, 2.193], [-4.659, 8.069, 2.781], [-3.106, 10.759, 2.781], [1.553, 8.069, 2.781], [-1.553, 8.069, 2.781], [3.106, 5.38, 2.781], [0.0, 5.38, 2.781], [0.0, 0.0, 2.781], [1.553, 2.69, 2.781], [-4.65, 8.054, 4.681], [-3.102, 10.746, 4.674], [1.558, 8.072, 4.701], [-1.548, 8.053, 4.696], [3.097, 5.394, 4.681], [-0.012, 5.392, 4.696], [-0.004, -0.003, 4.661], [1.544, 2.699, 4.674], [-1.544, 11.649, 5.236], [1.55, 0.894, 5.219], [-0.0, 8.953, 5.291], [-3.099, 8.952, 5.271], [1.542, 6.282, 5.291], [-1.559, 6.273, 5.339], [3.105, 3.597, 5.235], [-0.009, 3.599, 5.271], [1.538, 0.887, 7.092], [3.104, 3.605, 7.117], [-1.537, 11.645, 7.117], [-3.082, 8.943, 7.176], [-0.01, 3.617, 7.176], [-0.005, 8.936, 7.204], [1.523, 6.286, 7.204], [-1.553, 6.276, 7.302], [1.561, 2.679, 7.654], [-3.111, 10.773, 7.657], [-1.569, 13.439, 7.678], [-4.65, 8.052, 7.74], [-1.565, 2.703, 7.74], [1.528, 8.055, 7.861], [-1.552, 8.088, 7.857], [0.016, 5.37, 7.857], [1.568, 2.633, 9.5], [-3.146, 10.807, 9.504], [-1.59, 13.426, 9.565], [-4.618, 8.043, 9.622], [-1.559, 2.732, 9.622], [-3.079, 5.394, 9.806], [-1.57, 8.073, 9.846], [-0.007, 5.36, 9.847], [3.099, 3.597, 10.144], [1.478, 0.856, 10.136], [-1.539, 11.642, 10.149], [0.073, 3.471, 10.207], [-3.163, 9.092, 10.212], [-1.547, 6.279, 10.293], [1.6, 6.257, 10.445], [0.008, 9.018, 10.446], [-4.422, 9.824, 11.826], [0.103, 2.019, 11.827], [-1.853, 10.862, 11.983], [2.309, 3.694, 11.99], [1.979, 6.398, 12.459], [0.331, 9.253, 12.464], [-3.904, 12.073, 12.957], [0.111, 4.349, 13.275], [-2.39, 8.648, 13.275], [-1.048, 6.552, 13.82], [-1.683, 13.36, 13.83], [-0.472, 11.217, 14.149], [3.288, 4.726, 14.153], [1.261, 7.884, 14.548], [1.33, 2.521, 14.892], [-3.359, 10.621, 14.891], [-1.194, 4.152, 15.641], [-0.922, 9.04, 15.573], [1.173, 5.42, 15.576], [-3.204, 7.624, 15.641], [-0.99, 6.586, 16.558], [-1.079, 11.946, 16.548], [3.612, 3.83, 16.55], [0.813, 3.322, 17.231], [-2.917, 9.778, 17.231], [1.304, 7.91, 17.395], [-4.142, 11.938, 17.724], [2.509, 5.76, 17.924], [0.04, 10.027, 17.922], [-1.781, 13.3, 18.563], [-0.293, 5.252, 18.668], [-1.798, 7.855, 18.665], [-4.239, 9.437, 19.568], [2.194, 3.618, 19.514], [-1.968, 10.826, 19.516], [-0.144, 2.346, 19.569], [-4.177, 11.918, 20.634], [2.011, 6.613, 20.225], [0.541, 9.164, 20.219]]}}], "notes_on_the_results": {"known_limit": "This design's search didn't favour stoichiometric faces.", "notes": ["in cell 1 the two interfaces together hold much more N than the semiconductor's formula gives, as the search could add and remove atoms; a real contact with less N to draw on could have another barrier", "the chemical potentials given are in the middle of the range that the two crystals allow; the search could add or remove atoms at those, as if from a reservoir, and the interface energy includes what that gained; had the two crystals been their only source, with pure elements left over, the same cells would give about 3.3 J/m², or less if those elements reacted in turn"]}, "run_times": ["structure search with the learned potential PET-MAD (191 atoms): 1,063 s on 16 vCPUs (AMD EPYC).", "r²SCAN relaxation in our DFT code (191 atoms): 461 s on 16 vCPUs (AMD EPYC).", "r²SCAN single point in our DFT code (191 atoms): 1,731 s on 16 vCPUs (Intel Xeon)."]}